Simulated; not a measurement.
{"formula": "Sc4TeS2", "space_group": "Cmcm", "property": "Bader charges", "method": {"name": "r²SCAN, with Bader's analysis of the density", "program": "our DFT code", "known_error": "In our tests on over 100 crystals, our DFT code's and VASP's mean charges of an element differed by 0.01 e in the median, and by about 0.3 e at most, in perchlorates, where our DFT code's match a calculation with all the electrons."}, "notes": ["Sites are numbered by element in the order of the structure's list, and are given only where an element's atoms differ by 0.05 e or more.", "A Bader charge is not an oxidation state: in a salt it's usually smaller, and in an alloy it also counts how the atoms share the space.", "Our own script averages the atoms' charges, and gives any maximum of the density on a bond between two like atoms of a non-metal or metalloid to those atoms.", "Electrons between the atoms, as in an electride, count as an atom's unless the density has a maximum there.", "The values leave out spin–orbit coupling."], "values": {"mean_charges_e": {"Sc": 1.33, "Te": -1.69, "S": -1.82}, "charges_of_unlike_sites_e": {"Sc1": 1.52, "Sc2": 1.34, "Sc3": 1.23}, "mean_basin_volumes_Å3": {"Sc": 13.4, "Te": 37.8, "S": 25.6}}, "structure": {"cell": {"a": 3.746, "b": 12.22, "c": 12.466}, "sites": [["Sc", "4a", 0, 0, 0], ["Sc", "4c", 0, 0.4223, 0.25], ["Sc", "8f", 0, 0.2658, 0.6158], ["Te", "4c", 0, 0.1035, 0.25], ["S", "8f", 0, 0.3656, 0.0588]], "relaxed_in": "r²SCAN", "starting_structure": "a calculated one from the Alexandria database"}, "ground_state": {"method": "r²SCAN", "program": "our DFT code", "energy_above_hull_meV_per_atom": 26, "magnetic_order": "none"}, "run_times": {"this_property": ["Our DFT code, r²SCAN single point with Bader charges (14 atoms, 324 k-points): 13 s on 16 vCPUs (AMD EPYC)."]}}